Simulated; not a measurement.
{"series": "Wet etching by H₂O₂, as an oxidant, with 3 further water molecules: Si–H, with H or NH₂ on the centre", "what_changes": "the number of NH₂ groups on the centre", "about": "These values are gathered from the members' own records, and the series may have further members that aren't given here. A pair of members is compared in the methods that have both. The methods disagree on it if two put it in opposite orders, each by more than any stated margin, and it's otherwise too close to tell if one is within that margin. Signs are counted likewise. A percentage is null where the mean size is within the margin. Agreement between methods doesn't show that they're right.", "quantities": [{"quantity": "the free-energy barrier at 25 °C, in kJ/mol, as the largest rise from the separate reactants, their complex or an intermediate", "methods_and_checks": ["Each cluster is a free molecule, whose name gives the bond that breaks after a dash, or as atoms 1 and 2 of its SMILES, and one step's rate isn't a film's etch rate. The functionals' values are def2-TZVPD single points by PySCF 2.15.1, in SMD water unless another continuum is named, on B3LYP-D4's structures, which a learned potential proposed, and with B3LYP-D4's vibrations. Any CCSD(T) is Psi4 1.11's DLPNO, with MP2's correction to the basis limit and ωB97M-V's solvation. The separate reactants are the cluster alone, and the etchant with its waters, each at 1 mol/L but for water, which is pure. Every method's barrier is along the path whose top is the lowest found by ωB97M-V, though it may start from a minimum beside that path, and every method's highest free energy is on that same path, which needn't be the lowest by the other methods. These calculations missed their check against measurements. ωB97M-V's barriers are 13 kJ/mol (17%) off on average for molecules in water, and order 49 of 53 clearly different pairs rightly, but its differences are about as far off as the measured ones are large. Against films' etch rates it's 27 kJ/mol (30%) off for Si, Ge and their compounds, and 44 (54%) too low for metals' oxides. It orders only 24 of 35 clear pairs of films rightly, and wrongly makes nitride faster than silica in dilute HF, and Ge slower than Si in H₂O₂.", "In our oxidations by peroxides, ωB97M-V is on average 14 kJ/mol (about 12% of the barrier) above CCSD(T) at 100 highest saddles whose O–O is over 1.7 Å, by up to 49, but on average level with it at 292 shorter ones. So a barrier with a long O–O is probably too high, and its choice between two mechanisms with unlike O–O lengths is unreliable.", "The products' complex is the lowest oxidised form that was found, which may lie further steps beyond the last saddle."]}, {"quantity": "the path's highest free energy above the separate reactants at 25 °C, in kJ/mol", "methods_and_checks": ["Each cluster is a free molecule, whose name gives the bond that breaks after a dash, or as atoms 1 and 2 of its SMILES, and one step's rate isn't a film's etch rate. The functionals' values are def2-TZVPD single points by PySCF 2.15.1, in SMD water unless another continuum is named, on B3LYP-D4's structures, which a learned potential proposed, and with B3LYP-D4's vibrations. Any CCSD(T) is Psi4 1.11's DLPNO, with MP2's correction to the basis limit and ωB97M-V's solvation. The separate reactants are the cluster alone, and the etchant with its waters, each at 1 mol/L but for water, which is pure. Every method's barrier is along the path whose top is the lowest found by ωB97M-V, though it may start from a minimum beside that path, and every method's highest free energy is on that same path, which needn't be the lowest by the other methods. These calculations missed their check against measurements. ωB97M-V's barriers are 13 kJ/mol (17%) off on average for molecules in water, and order 49 of 53 clearly different pairs rightly, but its differences are about as far off as the measured ones are large. Against films' etch rates it's 27 kJ/mol (30%) off for Si, Ge and their compounds, and 44 (54%) too low for metals' oxides. It orders only 24 of 35 clear pairs of films rightly, and wrongly makes nitride faster than silica in dilute HF, and Ge slower than Si in H₂O₂.", "In our oxidations by peroxides, ωB97M-V is on average 14 kJ/mol (about 12% of the barrier) above CCSD(T) at 100 highest saddles whose O–O is over 1.7 Å, by up to 49, but on average level with it at 292 shorter ones. So a barrier with a long O–O is probably too high, and its choice between two mechanisms with unlike O–O lengths is unreliable.", "The products' complex is the lowest oxidised form that was found, which may lie further steps beyond the last saddle."], "members": [{"member": "SiH₃–H", "ωB97M-V": 141.4, "PBE0-D3(BJ)": 127.7, "r²SCAN-D4": 99.3, "LC-ωPBE-D3(BJ)": 159.8, "CCSD(T)": 144.5, "ωB97M-V in C-PCM": 143.1}, {"member": "SiH₂(NH₂)–H", "ωB97M-V": 77.1, "PBE0-D3(BJ)": 63.5, "r²SCAN-D4": 59.3, "LC-ωPBE-D3(BJ)": 95.2, "CCSD(T)": 75.8, "ωB97M-V in C-PCM": 76.2}, {"member": "SiH(NH₂)₂–H", "ωB97M-V": 66.7, "PBE0-D3(BJ)": 54.6, "r²SCAN-D4": 45.6, "LC-ωPBE-D3(BJ)": 61.2, "CCSD(T)": 76.6, "ωB97M-V in C-PCM": 69.6}, {"member": "Si(NH₂)₃–H", "ωB97M-V": 55.6, "PBE0-D3(BJ)": 50.6, "r²SCAN-D4": 44.3, "LC-ωPBE-D3(BJ)": 53.1, "CCSD(T)": 63.0, "ωB97M-V in C-PCM": 62.8}], "agreement": {"margin": 4.0, "all methods": {"on_each_member's_sign": {"agree": 4, "disagree": 0}, "on_each_pair's_order": {"agree": 4, "disagree": 0, "too_close_to_tell": 2}}, "PBE0-D3(BJ) against ωB97M-V": {"on_each_member's_sign": {"agree": 4, "disagree": 0}, "on_each_pair's_order": {"agree": 5, "disagree": 0, "too_close_to_tell": 1}, "mean_difference": -11.1, "mean_absolute_difference_as_percent_of_the_mean_size": 13.0, "mean_absolute_difference_in_changes_between_members_as_percent_of_their_mean_size": 10.3}, "r²SCAN-D4 against ωB97M-V": {"on_each_member's_sign": {"agree": 4, "disagree": 0}, "on_each_pair's_order": {"agree": 5, "disagree": 0, "too_close_to_tell": 1}, "mean_difference": -23.1, "mean_absolute_difference_as_percent_of_the_mean_size": 27.1, "mean_absolute_difference_in_changes_between_members_as_percent_of_their_mean_size": 35.7}, "LC-ωPBE-D3(BJ) against ωB97M-V": {"on_each_member's_sign": {"agree": 4, "disagree": 0}, "on_each_pair's_order": {"agree": 6, "disagree": 0}, "mean_difference": 7.13, "mean_absolute_difference_as_percent_of_the_mean_size": 13.1, "mean_absolute_difference_in_changes_between_members_as_percent_of_their_mean_size": 34.5}, "CCSD(T) against ωB97M-V": {"on_each_member's_sign": {"agree": 4, "disagree": 0}, "on_each_pair's_order": {"agree": 5, "disagree": 0, "too_close_to_tell": 1}, "mean_difference": 4.77, "mean_absolute_difference_as_percent_of_the_mean_size": 6.4, "mean_absolute_difference_in_changes_between_members_as_percent_of_their_mean_size": 14.2}, "ωB97M-V in C-PCM against ωB97M-V": {"on_each_member's_sign": {"agree": 4, "disagree": 0}, "on_each_pair's_order": {"agree": 6, "disagree": 0}, "mean_difference": 2.72, "mean_absolute_difference_as_percent_of_the_mean_size": 3.7, "mean_absolute_difference_in_changes_between_members_as_percent_of_their_mean_size": 9.5}}}, {"quantity": "the free energy of the whole reaction with the neutral reagent, between separate molecules with no explicit water at 25 °C, in kJ/mol", "methods_and_checks": ["Each cluster is a free molecule, whose name gives the bond that breaks after a dash, or as atoms 1 and 2 of its SMILES, and one step's rate isn't a film's etch rate. The functionals' values are def2-TZVPD single points by PySCF 2.15.1, in SMD water unless another continuum is named, on B3LYP-D4's structures, which a learned potential proposed, and with B3LYP-D4's vibrations. Any CCSD(T) is Psi4 1.11's DLPNO, with MP2's correction to the basis limit and ωB97M-V's solvation. The separate reactants are the cluster alone, and the etchant with its waters, each at 1 mol/L but for water, which is pure.", "Against eight measured equilibria, ωB97M-V's net reactions are 28 kJ/mol (109%) too favourable for the four in which HF replaces a borate's OH, and 6 (47%) off on average for the rest."], "members": [{"member": "SiH₃–H", "ωB97M-V": -412.6, "PBE0-D3(BJ)": -406.2, "r²SCAN-D4": -408.1, "LC-ωPBE-D3(BJ)": -413.0, "CCSD(T)": -425.0, "ωB97M-V in C-PCM": -410.1}, {"member": "SiH₂(NH₂)–H", "ωB97M-V": -439.5, "PBE0-D3(BJ)": -432.8, "r²SCAN-D4": -435.6, "LC-ωPBE-D3(BJ)": -439.6, "CCSD(T)": -450.9, "ωB97M-V in C-PCM": -436.5}, {"member": "SiH(NH₂)₂–H", "ωB97M-V": -446.3, "PBE0-D3(BJ)": -439.6, "r²SCAN-D4": -444.1, "LC-ωPBE-D3(BJ)": -446.9, "CCSD(T)": -458.1, "ωB97M-V in C-PCM": -443.2}, {"member": "Si(NH₂)₃–H", "ωB97M-V": -446.6, "PBE0-D3(BJ)": -439.7, "r²SCAN-D4": -443.5, "LC-ωPBE-D3(BJ)": -447.8, "CCSD(T)": -457.9, "ωB97M-V in C-PCM": -443.3}], "agreement": {"margin": 4.0, "all methods": {"on_each_member's_sign": {"agree": 4, "disagree": 0}, "on_each_pair's_order": {"agree": 5, "disagree": 0, "too_close_to_tell": 1}}, "PBE0-D3(BJ) against ωB97M-V": {"on_each_member's_sign": {"agree": 4, "disagree": 0}, "on_each_pair's_order": {"agree": 5, "disagree": 0, "too_close_to_tell": 1}, "mean_difference": 6.68, "mean_absolute_difference_as_percent_of_the_mean_size": 1.5, "mean_absolute_difference_in_changes_between_members_as_percent_of_their_mean_size": 1.4}, "r²SCAN-D4 against ωB97M-V": {"on_each_member's_sign": {"agree": 4, "disagree": 0}, "on_each_pair's_order": {"agree": 5, "disagree": 0, "too_close_to_tell": 1}, "mean_difference": 3.42, "mean_absolute_difference_as_percent_of_the_mean_size": 0.8, "mean_absolute_difference_in_changes_between_members_as_percent_of_their_mean_size": 7.1}, "LC-ωPBE-D3(BJ) against ωB97M-V": {"on_each_member's_sign": {"agree": 4, "disagree": 0}, "on_each_pair's_order": {"agree": 5, "disagree": 0, "too_close_to_tell": 1}, "mean_difference": -0.575, "mean_absolute_difference_as_percent_of_the_mean_size": 0.1, "mean_absolute_difference_in_changes_between_members_as_percent_of_their_mean_size": 3.2}, "CCSD(T) against ωB97M-V": {"on_each_member's_sign": {"agree": 4, "disagree": 0}, "on_each_pair's_order": {"agree": 5, "disagree": 0, "too_close_to_tell": 1}, "mean_difference": -11.7, "mean_absolute_difference_as_percent_of_the_mean_size": 2.7, "mean_absolute_difference_in_changes_between_members_as_percent_of_their_mean_size": 3.4}, "ωB97M-V in C-PCM against ωB97M-V": {"on_each_member's_sign": {"agree": 4, "disagree": 0}, "on_each_pair's_order": {"agree": 5, "disagree": 0, "too_close_to_tell": 1}, "mean_difference": 2.98, "mean_absolute_difference_as_percent_of_the_mean_size": 0.7, "mean_absolute_difference_in_changes_between_members_as_percent_of_their_mean_size": 2.3}}}]}